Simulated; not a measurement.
{"formula": "LiCrBO3", "space_group": "P-1", "property": "relaxed structure and formation energy", "method": {"name": "r²SCAN+U (U = 1 eV on Cr)", "program": "dft", "known_error": "On oxides and halides with a U in our tests, it missed measured formation enthalpies by 0.03 eV per atom and volumes by 1% on average. Its competing phases and elements may have used any of our builds. Put on one zero, their energies agreed within 0.13 meV per atom in nine of ten, but about one magnetic run in fifty ended in another state."}, "notes": ["A learned potential took the relaxation's first steps, and DFT finished it. No distortion of lower symmetry was looked for, except any that an order of spins or orbitals brings, so the crystal may be unstable against one.", "The hull is built from a list of measured and predicted phases of these elements, in the same method. Most of those were relaxed by a learned potential and then loosely by DFT, which in a few left the potential's cell as it was.", "The energies of the metals with a U, and of O₂, F₂ and Cl₂, each have a shift that is fitted to measured formation enthalpies.", "A label such as O1 counts that element's sites, in the structure's order.", "The formation energy is relative to bcc Li, Cr's fitted energy, α-rhombohedral B and O₂'s fitted energy.", "The relaxed crystal is itself among the listed phases, one from the Materials Project.", "Its gap is called direct or indirect in the zone of the magnetic cell, which is twice as large as the crystal's primitive cell and folds its bands.", "In our tests on oxides, the gap in r²SCAN with a U missed measured ones by 0.5 eV on average, and was about as often too wide as too narrow.", "r²SCAN+U can choose the wrong magnetic order, or give one to a crystal that really has none."], "caution": "Some of these results are doubtful; see the notes after them.", "structure": {"cell": {"a": 5.24, "b": 5.24, "c": 5.63, "alpha": 90.98, "beta": 114.83, "gamma": 119.37}, "sites": [["Li", "2i", 0.0377, 0.1101, 0.3028], ["Cr", "2i", 0.3394, 0.7263, 0.2526], ["B", "2i", 0.3184, 0.5791, 0.7438], ["O", "2i", 0.148, 0.6473, 0.8414], ["O", "2i", 0.2546, 0.2915, 0.7068], ["O", "2i", 0.4668, 0.1997, 0.3315]], "relaxed_in": "r²SCAN+U (U = 1 eV on Cr)", "before_relaxation": {"source": "a calculated one from the Materials Project", "space_group": "P-1", "cell": {"a": 5.271, "b": 5.288, "c": 5.768, "alpha": 91.26, "beta": 113.91, "gamma": 118.8}, "sites": [["Li", "2i", 0.0469, 0.115, 0.3107], ["Cr", "2i", 0.337, 0.7266, 0.2503], ["B", "2i", 0.3106, 0.5768, 0.7405], ["O", "2i", 0.1465, 0.6495, 0.8438], ["O", "2i", 0.248, 0.2902, 0.7056], ["O", "2i", 0.4803, 0.2068, 0.3397]]}}, "values": {"formation_energy_eV_per_atom": -2.307, "energy_above_hull_meV_per_atom": 111, "band_gap_eV": 2.07, "gap_is_direct": false, "least_direct_gap_eV": 2.09, "density_g_per_cm3": 3.33, "volume_Å3_per_atom": 9.78, "magnetic_order": "antiferromagnetic", "kind_of_order_is_decided_in_this_method": true, "net_moment_μB_per_formula_unit": 0.0, "dimensions_of_bonding": 3, "is_polar": false, "nearest_neighbours_Å": {"B–O": 1.36, "Li–O": 1.88, "Cr–O": 2.04}, "neighbours": {"Li": "4 O at 1.88 to 2.02 Å [LiO₄, with angles of 93 to 122°]", "Cr": "5 O at 2.04 to 2.21 Å [CrO₅ trigonal bipyramid]", "B": "3 O (1 at 1.36, 1 at 1.39 and 1 at 1.40 Å)", "O1": "1 B at 1.40 Å, 1 Li at 1.95 Å and 2 Cr at 2.04 and 2.14 Å", "O2": "1 B at 1.36 Å, 2 Li at 1.88 and 2.02 Å and 1 Cr at 2.09 Å", "O3": "1 B at 1.39 Å, 1 Li at 1.99 Å and 2 Cr at 2.06 and 2.21 Å"}, "shortest_distances_of_other_pairs_Å": {"Li–Li": 2.61, "Li–Cr": 2.82, "Cr–Cr": 3.06}, "lowest_mixture_of_other_formulas": [{"formula": "LiBO2", "space_group": "I-42d", "share_of_atoms": 0.667, "formation_energy_eV_per_atom": -2.636, "structure_is_from": "the Materials Project"}, {"formula": "Cr2O3", "space_group": "R-3c", "share_of_atoms": 0.278, "formation_energy_eV_per_atom": -2.375, "structure_is_from": "the Materials Project"}, {"formula": "Cr", "share_of_atoms": 0.056}], "energy_above_that_mixture_meV_per_atom": 111}, "notes_on_the_results": {"notes": ["Through its 4 O, Li shares edges with 1 Li and 1 Cr, and corners with 4 Cr and 4 B. Through its 5 O, Cr shares edges with 1 Li and 2 Cr, and corners with 4 Li and 5 B. Through its 3 O, B shares corners with 4 Li and 5 Cr.", "Another structure of this formula, one from the Materials Project in space group P-6, lies 9 meV per atom below the crystal. That structure has a formation energy of −2.315 eV per atom and 9.8 Å³ per atom, and is listed with 18 atoms in its primitive cell. On its own mesh of k-points, that structure's gap is 1.5 eV in r²SCAN+U (a full calculation may find another magnetic order, and a gap that differs by about 1 eV).", "The lowest calculated mixture of competing phases rests on the fitted energy of Cr, with which that metal's compounds are usually off by 0.1 eV for each of its atoms, and seldom by over 0.3. Alloys and other metal-rich compounds of Cr are left out in r²SCAN+U, and one of them might lower the mixture.", "Occupations of the d shells' natural orbitals, out of 1 for each spin, with U = 1 eV on Cr: Cr, majority 0.99 × 2, 0.98 × 2, 0.22 and minority 0.15, 0.07, 0.06, 0.05 × 2.", "The electrons with a U may settle in several states, and this is the lowest that a search found in this cell."]}, "run_times": {"relaxation_and_ground_state": ["The learned potential PET-OMat, first guess at the structure, which DFT may not use (12 atoms): 7 s on 4 vCPUs (AMD EPYC).", "r²SCAN+U single point, 15 runs (spin-polarised): from 6 s (12 atoms, 48 k-points, light settings) to 19 s (24 atoms, 24 k-points, light settings) on 4 vCPUs, summing to 2.9 min.", "r²SCAN+U single point, 10 runs (spin-polarised): from 4 s (24 atoms, 30 k-points, light settings) to 32 s (24 atoms, 168 k-points) on 16 vCPUs, summing to 2.1 min.", "r²SCAN+U search for the lowest filling of the orbitals, 2 runs (spin-polarised, light settings): 12 s (24 atoms, 12 k-points) and 33 s (12 atoms, 3×3×3 k-mesh) on 4 vCPUs (Intel Xeon).", "r²SCAN+U relaxation, 2 runs (spin-polarised): 9 s (24 atoms, 48 k-points, 7 steps) and 42 s (12 atoms, 100 k-points, 9 steps) on 16 vCPUs.", "r²SCAN+U single point with band energies, 3 runs (24 atoms, 168 k-points, spin-polarised): from 10 s (bands at 30 k-points) to 54 s (bands at 146 k-points) on 16 vCPUs, summing to 90 s.", "Together these used 87 vCPU-minutes."]}}